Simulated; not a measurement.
{"reaction": "[AsCl₂(OH)] + Cl⁻ + H⁺ ⇌ [AsCl₃(H₂O)]", "what": "Exchange of hydroxide, oxide or water for Cl⁻, and a proton, to give As(III) with 3 × chloride, at a net charge of 0", "ligand": {"name": "chloride", "as_a_neutral_molecule": "HCl", "SMILES_without_its_movable_protons,_and_with_its_donors_numbered": "[Cl-:1]"}, "about": "An equilibrium in water at 25 °C and infinite dilution, of the sort that decides what wet etches, cleans and polishes dissolve and keep in solution. A complex here has one central atom, and is given in its lowest form found, with whatever number of bound waters that has. Ions and ligands are crossed to fill series, so many of these species would really precipitate, polymerise or react further, or form too slowly to be seen, and none of that is considered.", "series": ["Exchange of hydroxide, oxide or water for Cl⁻, and a proton, to give M(III) with 3 × chloride, at a net charge of 0", "Exchange of hydroxide, oxide or water for L, with a charge of −1, and a proton, to give As(III) with 3 × L, at a net charge of 0", "Exchange of hydroxide, oxide or water for Cl⁻, and a proton, to give As(III) with n × chloride, at a net charge of 0", "Exchange of hydroxide, oxide or water for Cl⁻, and a proton, to give As(III) with 3 × chloride, at a net charge of q"], "method": {"solvent": "There are two models of the water, both inside a continuum. The fuller one gives each solute 12 explicit outer waters, beyond any that are bound to its centre. The other has no outer waters. The continuum has no hydrogen bonds, and hydrates small or highly charged ions too weakly, so without outer waters a reaction that neutralises charge is often too favourable by many powers of ten.", "structures": "The learned potential OrbMol-v2, with a cheap continuum and corrections from DFT, searched the number of bound waters, the donors, the protons' places, the shape and the conformation. The lowest forms were then relaxed in B3LYP-D4 by PySCF, in C-PCM water with SMD's radii, with def2-SVP on H to F, def2-TZVP on heavier atoms (less the main groups' f functions), and diffuse functions on N, chalcogens and halogens. They were ranked by their free energy in ωB97M-V, the main method, less 8 kJ/mol for each bound water, which is our estimate of its gain from outer waters. The lowest was given outer waters, as were any close second and any likely form with one or two more bound waters, which may last only among outer ones. The lowest of those was then taken, by that method and the potential's vibrations, or by DFT's own where those were in doubt. It's used in every method. The model with no outer waters uses the form from which that cluster was begun, which needn't be its own lowest. Except under its clusters, a species is described below as it is with no outer waters.", "outer_waters": "The learned potential searched about 250 arrangements of the outer waters on that form, and B3LYP-D4 relaxed the whole of the likeliest cluster in which the solute keeps its protons and ligands. Its vibrations are from one-sided differences of DFT's forces, less the potential's estimate of their anharmonic error. A solute X has the chemical potential of X(H₂O)₁₂, less that of (H₂O)₁₂ at a twelfth of the liquid's concentration. One minimum so stands for the liquid's many arrangements. Bound waters may come off as it relaxes, which leaves more than 12 outer ones, and those further ones are subtracted at water's own chemical potential. The solute's conformation isn't searched again among the waters, so it may keep an inner hydrogen bond that they would really open. A free ligand, or an ion with only water's ligands, usually has the mean of two or three independent searches. Any CCSD(T) value with outer waters is ωB97M-V's, plus what CCSD(T) changes in the reaction without them, in which each proton is for this counted as H₃O⁺ less H₂O. There is none if a species has another form among the waters.", "free_energies": "All methods share the terms for nuclear motion: a rigid rotor with B3LYP-D4's unscaled harmonic vibrations, from differences of its forces, with Grimme's free-rotor entropy for modes under about 100 cm⁻¹. Small imaginary wavenumbers, which waters' nearly free turns often give, count as real. The terms include the spin's multiplicity and the symmetry number, which for a complex and its clusters is that of its donors on the nearest ideal polyhedron, halved if it's chiral and its ligand isn't. A linear complex has the whole molecule's, if that is larger. Other forms, conformers and orbital degeneracy aren't counted. Solutes are at 1 mol/L, and water is the pure liquid.", "energies": "Final energies are single points by PySCF, in the def2-TZVPD basis with density fitting, in SMD's continuum of water at 25 °C, with SMD18's radii for Br and I and at least 2 Å for each metal. Elements past Kr have def2's scalar-relativistic core potentials, and there is no other relativity, no spin–orbit coupling and no counterpoise correction. The second continuum is C-PCM, with 1.2 times the van der Waals radii (1.32 Å for H, and at least 2.4 Å for metals) and no surface tensions. The values in a vacuum are on the same structures. There most ions with two or more negative charges don't bind their last electrons, which only the basis holds in. CCSD(T) is a composite estimate of its basis limit in a vacuum, with ωB97M-V's solvation energy added: Hartree–Fock in quadruple zeta, MP2's correlation extrapolated from triple and quadruple zeta (both by PySCF), and Psi4's DLPNO-CCSD(T) less its local MP2 in triple zeta, with its normal cut-offs, but for a tight one on pairs and looser ones on triples. The bases are jun-cc-pV(n+d)Z for H, B to F and Al to Cl, cc-pwCVnZ for the d block, and aug-cc-pwCVnZ less its highest diffuse shell for the heavier p block, with core potentials from Cu on. The d block's outer cores and the heavier p block's d shells are correlated, and other cores are frozen. On 14 small reactions of ours, the local approximation was 0.014 eV (0.6% of their mean size) from canonical CCSD(T) on average, and at most 0.04 eV (3%), and bound every complex a little too weakly.", "water": "With outer waters, a water molecule's chemical potential is the step from (H₂O)₁₂ to (H₂O)₁₃, by the means of about 16 searches of each. Without them, it's that of one molecule in the continuum, at 55.34 mol/L.", "protons": "With outer waters, the proton's chemical potential is calculated, as the step from (H₂O)₁₂ to H⁺(H₂O)₁₂. Without them it isn't calculated: its hydration free energy is −1112.5 kJ/mol, which Tissandier and colleagues derived from measurements (as given by Kelly, Cramer and Truhlar, J. Phys. Chem. B 111, 408).", "properties": "Charges, spins and Wiberg's bond orders are of ωB97M-V's orbitals in SMD, in intrinsic atomic orbitals that are built on the free atoms' Hartree–Fock orbitals. The frontier levels are that calculation's too, where the lowest empty one is often a diffuse state, and the dipole is about the centre of mass.", "tests": "Of 464 species that were searched again with twice the starts, 13 came out over 14 kJ/mol lower with outer waters, which is 2.5 powers of ten in a constant, and 13 as much higher. The largest fall was 25 kJ/mol. Of 925 searches of outer waters on ions that had several, 1 ended over 25 kJ/mol above their middle one, or the lower of two. Such a stray is left out, but wouldn't be noticed in a complex with a ligand, which nearly always has only one. In 189 reactions with no outer waters, ωB97M-V/def2-QZVPPD was 2.9 kJ/mol from the main method on average (4.2% of their free energies' mean size). In 189 reactions with no outer waters, ωB97M-V by Psi4 was 0.9 kJ/mol from the main method on average (1.3% of their free energies' mean size).", "runs": "The runs below include those on rival forms, whose warnings needn't apply to the forms that are used."}, "results": [{"model": "with 12 outer waters", "equation": "[AsCl₂(OH)] + Cl⁻ + H⁺ ⇌ [AsCl₃(H₂O)]", "known_error": "We found too few measured constants of this sort to check it. As a rough guide, this is the check of our binding constants. Against 553 binding constants that were measured, or follow from measured constants, ωB97M-V's values with 12 outer waters were 2.5 powers of ten off on average (50% of their mean size), with a mean error of +1.8.", "scatter": "Independent searches of one solute's outer waters scatter by about 6 kJ/mol, which here is a standard deviation of about 1.5 in the value.", "log₁₀ K of exchange": {"ωB97M-V": -8.0, "PBE0-D3(BJ)": -8.6, "r²SCAN-D4": -9.3}, "agreement": "The 3 methods agree in sign, and span 1.3, or 16% of ωB97M-V's value. They share the structures and the model of the water, whose errors aren't in that spread."}, {"model": "with no outer waters", "equation": "[AsCl₂(OH)] + Cl⁻ + H⁺ ⇌ [AsCl₃] + H₂O", "known_error": "We found too few measured constants of this sort to check it. As a rough guide, this is the check of our binding constants. Against 553 binding constants that were measured, or follow from measured constants, ωB97M-V's values with no outer waters were 9.3 powers of ten off on average (185% of their mean size), with a mean error of +9.3.", "log₁₀ K of exchange": {"ωB97M-V": -0.6, "PBE0-D3(BJ)": 3.4, "r²SCAN-D4": 1.9, "LC-ωPBE-D3(BJ)": 2.3, "CCSD(T)": 3.3}, "agreement": "The 5 methods differ in sign, and span 4.0. They share the structures and the model of the water, whose errors aren't in that spread.", "in_another_continuum": {"ωB97M-V in C-PCM": -4.3}}], "free_energy's_parts_kJ_per_mol": {"ωB97M-V energy in a vacuum": -1422.1, "ωB97M-V SMD solvation": 267.0, "the protons' cited hydration": 1112.5, "B3LYP-D4 nuclear motion, with spin and symmetry": 45.8, "total with no outer waters": 3.2, "ωB97M-V change to the model with outer waters": 42.6, "total with 12 outer waters": 45.9}, "species": [{"species": "[AsCl₂(OH)]", "spin": "singlet", "coordination_number": 3, "shape": "trigonal pyramidal", "bonds_to_the_centre": [{"donor": "Cl", "B3LYP-D4_lengths_Å": [2.237, 2.271], "ωB97M-V_bond_orders": [0.88, 0.82]}, {"donor": "OH", "B3LYP-D4_lengths_Å": [1.794], "ωB97M-V_bond_orders": [0.86]}], "ωB97M-V_charges_e": {"As": 1.13, "Cl, on average": -0.37, "OH": -0.39}, "most_positive_proton": {"on": "O", "ωB97M-V_charge_e": 0.424, "B3LYP-D4_bond_length_Å": 0.976}, "ωB97M-V_levels_eV": {"highest filled": -10.24, "lowest empty": 0.445}, "ωB97M-V_dipole_D": 5.62, "ωB97M-V_SMD_solvation_energy_kJ_per_mol": -54.9, "CCSD_T1_diagnostic": 0.0137, "B3LYP-D4_zero_point_energy_kJ_per_mol": 40.7, "symmetry_number": 1, "searched": {"relaxations by the learned potential": 264, "constitutions ranked by DFT": 8, "forms that DFT began to relax": 7}, "forms_compared_with_outer_waters": {"about": "Each is from its own search, and as DFT left it. Their free energies are by ωB97M-V and the learned potential's vibrations, and are unsure by about 10 kJ/mol. ", "forms": [{"form": "[AsCl₂(OH)]", "spin": "singlet", "shape": "trigonal pyramidal", "donors": {"Cl": 2, "OH": 1}, "free_energy_kJ_per_mol": 0}, {"form": "[AsCl₂(OH)(H₂O)]", "spin": "singlet", "shape": "seesaw", "donors": {"Cl": 2, "OH": 1, "H₂O": 1}, "free_energy_kJ_per_mol": 7}]}, "its_clusters_with_outer_waters": [{"hydrogen_bonds_given_to_the_outer_waters": 1, "hydrogen_bonds_taken_from_them": 2, "ωB97M-V_charge_on_them_e": 0.02, "B3LYP-D4_bonds_to_the_centre_Å": {"Cl": [2.248, 2.276], "OH": [1.774]}, "ωB97M-V_chemical_potential_less_that_with_no_outer_waters_kJ_per_mol": 15.8}]}, {"species": "Cl⁻", "spin": "singlet", "ωB97M-V_most_negative_donor's_charge_e": -1.0, "ωB97M-V_levels_eV": {"highest filled": -8.9, "lowest empty": 2.17}, "ωB97M-V_dipole_D": 0.0, "ωB97M-V_SMD_solvation_energy_kJ_per_mol": -269.7, "CCSD_T1_diagnostic": 0.0066, "B3LYP-D4_zero_point_energy_kJ_per_mol": 0.0, "symmetry_number": 1, "its_clusters_with_outer_waters": [{"hydrogen_bonds_given_to_the_outer_waters": 0, "hydrogen_bonds_taken_from_them": 4, "ωB97M-V_charge_on_them_e": -0.25, "ωB97M-V_chemical_potential_less_that_with_no_outer_waters_kJ_per_mol": -32.2}, {"hydrogen_bonds_given_to_the_outer_waters": 0, "hydrogen_bonds_taken_from_them": 4, "ωB97M-V_charge_on_them_e": -0.27, "ωB97M-V_chemical_potential_less_that_with_no_outer_waters_kJ_per_mol": -30.5}, {"hydrogen_bonds_given_to_the_outer_waters": 0, "hydrogen_bonds_taken_from_them": 4, "ωB97M-V_charge_on_them_e": -0.26, "ωB97M-V_chemical_potential_less_that_with_no_outer_waters_kJ_per_mol": -31.9}]}, {"species": "[AsCl₃]", "spin": "singlet", "coordination_number": 3, "shape": "trigonal pyramidal", "bonds_to_the_centre": [{"donor": "Cl", "B3LYP-D4_lengths_Å": [2.233, 2.233, 2.234], "ωB97M-V_bond_orders": [0.89, 0.89, 0.89]}], "ωB97M-V_charges_e": {"As": 0.95, "Cl, on average": -0.32}, "ωB97M-V_levels_eV": {"highest filled": -10.482, "lowest empty": 0.091}, "ωB97M-V_dipole_D": 3.59, "ωB97M-V_SMD_solvation_energy_kJ_per_mol": -26.7, "CCSD_T1_diagnostic": 0.0127, "B3LYP-D4_zero_point_energy_kJ_per_mol": 8.9, "B3LYP-D4_symmetric_stretch_of_the_bonds_to_the_centre_cm⁻¹": 369, "symmetry_number": 3, "searched": {"relaxations by the learned potential": 352, "constitutions ranked by DFT": 5, "forms that DFT began to relax": 6}, "other_forms": [{"form": "[AsCl₃(H₂O)]", "spin": "singlet", "shape": "seesaw", "donors": {"Cl": 3, "H₂O": 1}, "free_energy_above_it_with_no_outer_waters_kJ_per_mol": {"ωB97M-V": 11.1, "PBE0-D3(BJ)": 11.0, "r²SCAN-D4": 8.9, "LC-ωPBE-D3(BJ)": 14.0}}], "B3LYP-D4_harmonic_wavenumbers_cm⁻¹": "137 142 178 328 329 369", "B3LYP-D4_atoms_Å": "As 0.000 0.000 0.000; Cl -1.254 -0.399 1.805; Cl 1.763 0.868 1.063; Cl 0.805 -2.068 -0.249", "forms_compared_with_outer_waters": {"about": "Each is from its own search, and as DFT left it. Their free energies are by ωB97M-V and the learned potential's vibrations, and are unsure by about 10 kJ/mol. ", "forms": [{"form": "[AsCl₃(H₂O)]", "spin": "singlet", "shape": "seesaw", "donors": {"Cl": 3, "H₂O": 1}, "free_energy_kJ_per_mol": 0}, {"form": "[AsCl₃(H₂O)₂]", "spin": "singlet", "shape": "square pyramidal", "donors": {"Cl": 3, "H₂O": 2}, "free_energy_kJ_per_mol": 6}]}, "its_clusters_with_outer_waters": [{"its_form_in_this_cluster": {"form": "[AsCl₃(H₂O)]", "spin": "singlet", "shape": "seesaw", "donors": {"Cl": 3, "H₂O": 1}}, "hydrogen_bonds_given_to_the_outer_waters": 2, "hydrogen_bonds_taken_from_them": 1, "ωB97M-V_charge_on_them_e": 0.08, "B3LYP-D4_bonds_to_the_centre_Å": {"Cl": [2.242, 2.242, 2.327], "H₂O": [2.434]}, "ωB97M-V_chemical_potential_less_that_with_no_outer_waters_kJ_per_mol": 24.9}], "the_first_cluster's_B3LYP-D4_atoms_Å": "As 0.000 0.000 0.000; Cl 1.541 -0.116 -1.625; Cl 1.383 -0.080 1.763; Cl -0.107 2.324 -0.030; O 0.731 -8.438 -2.811; H 1.486 -7.900 -2.450; H 1.088 -9.332 -2.921; O -1.295 -8.248 -0.996; H -2.130 -8.275 -1.487; H -0.587 -8.368 -1.680; O 2.789 -3.433 0.055; H 3.453 -2.869 0.479; H 1.921 -2.962 0.144; O 1.972 -6.009 0.728; H 2.336 -5.106 0.581; H 1.016 -5.928 0.473; O 2.751 -6.933 -1.797; H 2.523 -6.729 -0.860; H 2.748 -6.045 -2.218; O -1.168 -3.793 1.829; H -1.076 -4.611 1.294; H -0.576 -3.913 2.611; O 1.880 -6.328 3.429; H 1.969 -6.251 2.443; H 2.788 -6.378 3.763; O 0.283 -2.417 0.043; H -0.276 -2.845 0.752; H 0.014 -2.857 -0.801; O 0.520 -4.028 4.001; H 1.149 -3.292 3.967; H 1.066 -4.839 3.839; O -0.637 -5.759 -0.068; H -0.939 -6.645 -0.390; H -0.546 -5.198 -0.870; O 2.548 -4.236 -2.550; H 3.047 -3.731 -3.209; H 2.789 -3.856 -1.670; O -0.145 -3.969 -2.159; H -0.676 -3.777 -2.946; H 0.791 -4.061 -2.464"}], "run_times": ["a search by a learned potential (OrbMol-v2, with a cheap continuum), with single points by B3LYP-D4 in C-PCM water in PySCF, 3 runs (3 to 8 atoms): 18 to 55 s each on 8 vCPUs (AMD EPYC).", "relaxation of the likeliest forms by B3LYP-D4 in C-PCM water, in PySCF, 5 runs (3 to 8 atoms): 17 to 233 s each on 4 vCPUs (AMD EPYC, Intel Xeon).", "a search by a learned potential (OrbMol-v2, with a cheap continuum), with single points and forces by B3LYP-D4 in C-PCM water in PySCF, 2 runs (7 to 11 atoms): 64 to 91 s each on 8 vCPUs (Intel Xeon).", "vibrations by B3LYP-D4 in C-PCM water, in PySCF, 4 runs (3 to 7 atoms): 5 to 108 s each on 4 vCPUs (AMD EPYC, Intel Xeon).", "def2-TZVPD single points in PySCF, in four functionals in SMD water, and in ωB97M-V also in C-PCM and a vacuum, 7 runs (1 to 7 atoms): 9 to 105 s each on 4 vCPUs (AMD EPYC).", "a search for forms with more bound waters by a learned potential (OrbMol-v2, with a cheap continuum), with single points by B3LYP-D4 in C-PCM water in PySCF (8 atoms): 27 s on 8 vCPUs (AMD EPYC).", "a search of outer waters by a learned potential (OrbMol-v2, with a cheap continuum), 7 runs (37 to 44 atoms): 419 to 788 s each on 32 vCPUs (AMD EPYC, Intel Xeon).", "relaxation with outer waters by B3LYP-D4 in C-PCM water, in PySCF, 7 runs (37 to 44 atoms): 310 to 744 s each on 16 vCPUs (AMD EPYC, Intel Xeon).", "def2-TZVPD single points in PySCF, in three functionals in SMD water, 4 runs (40 to 44 atoms): 506 to 732 s each on 16 vCPUs (AMD EPYC, Intel Xeon).", "vibrations with outer waters by B3LYP-D4 in C-PCM water, in PySCF, 5 runs (37 to 41 atoms): 642 to 1,822 s each on 32 vCPUs (AMD EPYC).", "single point by B3LYP-D4 in C-PCM water, in PySCF (1 atoms): 11 s on 4 vCPUs (AMD EPYC).", "def2-TZVPD single points in PySCF, in three functionals in SMD water, 3 runs (37 atoms): 535 to 639 s each on 8 vCPUs (AMD EPYC, Intel Xeon)."]}